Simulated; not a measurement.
{"formula": "Cu2CdSnSe4", "space_group": "I-42m", "property": "relaxed structure and ground state", "method": {"name": "LAK", "program": "VASP 6.6.1", "in_general": "The crystal is relaxed with density functional theory in VASP, a plane-wave PAW code, using LAK, a meta-GGA functional, with spin. DFT starts from a learned potential's guess (PET-MAD or PET-OMat) where that lies near the starting structure, and from the starting structure too where the guess goes far. A few collinear magnetic orders are tried wherever a moment survives, and the relaxation keeps the starting symmetry unless such an order lowers it. All this is at 0 K, for perfectly ordered crystals, without zero-point energy, spin–orbit coupling, a Hubbard U or long-range dispersion forces. VASP gives the energies, forces and stresses, and our own optimiser moves the atoms and the cell, with the stress corrected for the finite cutoff."}, "structure": {"cell": {"a": 5.965, "c": 11.694}, "sites": [["Cu", "4d", 0, 0.5, 0.25], ["Cd", "2a", 0, 0, 0], ["Sn", "2b", 0, 0, 0.5], ["Se", "8i", 0.2429, 0.2429, 0.3612]], "relaxed_in": "LAK", "starting_structure": "a measured one from the Crystallography Open Database", "before_relaxation": {"space_group": "I-42m", "cell": {"a": 5.834, "c": 11.404}, "sites": [["Cu", "4d", 0, 0.5, 0.25], ["Cd", "2a", 0, 0, 0], ["Sn", "2b", 0, 0, 0.5], ["Se", "8i", 0.2379, 0.2379, 0.3624]]}}, "values": {"volume_Å3_per_atom": 26.01, "density_g_per_cm3": 5.38, "formation_energy_eV_per_atom": -0.486, "band_gap_eV": 0.0, "magnetic_order": "none"}, "measured": ["Measured at an unlisted temperature: a = 5.834 Å and c = 11.404 Å (Olekseyuk et al., Journal of Alloys and Compounds 340, 141, 2002; COD 1531985). The relaxed volume is 7.2% larger. In the measured cell, the relaxed fractional coordinates put every atom within 0.05 Å of its measured place."], "notes_on_the_results": {"notes": ["Relaxed Cu₂CdSnSe₄: space group I-42m, 8 atoms in the primitive cell, 26.01 Å³ per atom, 5.38 g/cm³", "Neighbours: Cu has 4 Se at 2.48 Å [CuSe₄ tetrahedron, angles 106 to 117°]. Cd has 4 Se at 2.71 Å [CdSe₄ tetrahedron]. Sn has 4 Se at 2.61 Å [SnSe₄ tetrahedron, angles 103 to 113°]. Se has 2 Cu at 2.48 Å, 1 Sn at 2.61 Å and 1 Cd at 2.71 Å.", "Formation energy: −0.486 eV per atom, from fcc Cu (space group Fm-3m), hcp Cd (space group P6_3/mmc), grey Sn (space group Fd-3m) and trigonal Se (space group P3_121).", "Magnetism: no moments. No lower state came from starting with parallel spins.", "Band gap (LAK): none, or under 0.05 eV, as the valence and conduction bands touch or nearly do. They are at most 0.03 eV apart, and the search goes no further. The density of states at the Fermi level, averaged over about 0.1 eV, is under 0.02 per eV per atom."]}, "run_times": {"this_calculation": ["VASP, LAK single point, 4 runs (8 atoms): from 2.1 min (147 k-points, light settings) to 4.8 min (147 k-points, spin-polarised, light settings) on 4 vCPUs (AMD EPYC), summing to 14 min.", "The learned potential PET-OMat, finite-difference Hessian to precondition DFT's relaxation, 2 runs (8 atoms): 10 to 11 s each on 4 vCPUs (AMD EPYC).", "VASP, LAK relaxation (8 atoms, 75 k-points, 4 steps): 7.3 min on 4 vCPUs (AMD EPYC).", "VASP, LAK relaxation (8 atoms, 5×5×5 k-mesh, 3 steps): 3.1 min on 16 vCPUs (AMD EPYC).", "VASP, LAK single point with band energies (8 atoms, 245 k-points, bands at 256 k-points): 8.3 min on 16 vCPUs (AMD EPYC).", "Together these used 4.5 vCPU-hours."]}}